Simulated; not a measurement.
{"material": "amorphous Sb₄₈Te₅₂", "family": "selector and phase-change alloys", "design": {"base": "Sb", "second": "Te", "second_percent": 52, "third": null, "third_percent": 0, "fourth": null, "fourth_percent": 0}, "nominal_atomic_percent": {"Sb": 48.0, "Te": 52.0}, "method": "A learned potential (a NEP) cooled 6 melts of about 100 atoms (starting temperature 1200 K) at 2.1 to 6.3 K/ps, under 0.3 GPa, and another, PET-MAD, annealed them. r²SCAN+rVV10 then relaxed each glass's atoms and volume at 0 K. The melts were cooled under a load, which was chosen to bring six trial glasses near their measured densities. So fast a quench leaves more disorder than a real glass has, and the composition may really crystallise or unmix. The cells were relaxed in r²SCAN+rVV10 at one k-point, without spin, first by VASP and then more tightly by our DFT code, which moved a cell's atoms by up to 1.29 Å. The density, the neighbours, the spectrum and HSE06's levels are our DFT code's, of the cells as it left them. The moduli, the formation energy and any dielectric constant are VASP's, of the cells as VASP had left them. A cell counts as relaxed if no force is over 0.15 eV/Å. A learned potential proposes how the ions follow a strain or a field, and directions in which it slides are pinned. That can leave one cell's modulus a fifth too high. The moduli are Voigt's averages, an upper bound. Neighbours are counted within 0.4 Å of the sum of their covalent radii but not across four-membered rings, and their means are over the atoms. The mean bond length averages each kind of bond's median. The formation energy is from the elements' crystals and molecules, whose runs had their own cutoff and k-meshes, with no correction. The electrons' responses are plain r²SCAN's. The spectrum is our DFT code's, of independent electrons on a 2×2×2 mesh, with the empty bands raised by HSE06's shift. Tauc's line is fitted where α is 100,000 to 400,000 per cm. The index is at 1550 nm, from that spectrum alone. The index leaves out the defects' absorption, below the Tauc gap or under 0.25 eV in r²SCAN. A nearly gapless cell's index can be a fifth from the others'. In plain r²SCAN the mean gap of the cells is 0.43 eV at Γ, but 0.27 eV on the spectrum's mesh, so a gap at Γ can overstate a cell's band gap.", "check_against_measurements": {"summary": "Against measurements on chalcogenide films and glasses, this method's mean error, and its root-mean-square error in a change, were: density 3% low and 4% (32 cases, and 1 with no value); Young's modulus 14% low and 20% (32 cases); index 7% high and 11% (18 cases); dielectric constant κ 4% high and 24% (8 cases, and 2 with no value); Tauc gap 22% low and 29% (27 cases). Over amorphous materials of all sorts, they were 1% high and 2% for 50 bond lengths, and 1% high and 13% for 53 coordination numbers. Between like materials the Tauc gap did no better than predicting no change. There were too few cases to judge dielectric constant κ. No formation energy or thermal conductivity was compared. The check didn't have our DFT code's relaxation, spectra and levels, so the errors with those are untested.", "properties": {"density": {"bar": "met", "least_change_taken_as_resolved": "10%"}, "Young's modulus": {"bar": "missed, with an error in a change of 20%, against a bar of 13% and 44% for predicting no change", "least_change_taken_as_resolved": "22%"}, "refractive index": {"bar": "missed, with an error in a change of 11%, against a bar of 3.5% and 22% for predicting no change", "least_change_taken_as_resolved": "13%"}, "mean bond length": {"bar": "missed, with an error in a change of 2.7% among films, against a bar of 2% and 22% for predicting no change", "least_change_taken_as_resolved": "4%"}, "mean coordination number": {"bar": "missed, with an error in a change of 13% (15% among films), against a bar of 10% and 69% for predicting no change", "least_change_taken_as_resolved": "17%"}}, "failed": {"Tauc gap, between like materials": "an error in a change of 29%, against a bar of 9% and 24% for predicting no change"}}, "caution": "Some of these results are doubtful; see the notes after them.", "density_g_per_cm3": {"mean": 5.865, "standard_error": 0.035, "cells": 5}, "youngs_modulus_gpa": null, "refractive_index": null, "tauc_gap_ev": {"mean": 0.583, "standard_error": 0.054, "cells": 5}, "mean_coordination": {"mean": 2.728, "standard_error": 0.04, "cells": 5}, "mean_bond_length_angstrom": {"mean": 2.891, "standard_error": 0.005, "cells": 5}, "formation_energy_ev_per_atom": {"mean": 0.025, "standard_error": 0.002, "cells": 5}, "reuss_lower_bound_on_youngs_modulus_gpa": null, "neighbours": {"Sb": {"Sb": {"number": 0.958, "median_distance_angstrom": 2.924}, "Te": {"number": 2.321, "median_distance_angstrom": 2.884}}, "Te": {"Sb": {"number": 2.142, "median_distance_angstrom": 2.884}, "Te": {"number": 0.077, "median_distance_angstrom": 2.897}}}, "spectrum": {"note": "Near and below the gap it includes the defect states that so fast a quench leaves. There one cell's transition can dominate, and so coarse a mesh can exaggerate it.", "photon_energy_ev": [0.1, 0.6, 1.1, 1.6, 2.1, 2.6, 3.1, 3.6], "epsilon_2": [0.0, 4.355, 11.23, 19.288, 23.697, 23.316, 19.59, 15.532]}, "each_cells_hse06_gap_between_levels_at_gamma_ev": [0.517, 0.704, 0.695, 0.704, 0.473], "hse06_shift_of_the_spectrum_ev": 0.235, "each_cells_refractive_index": [null, 4.914, 5.637, 4.979, 4.864], "notes_on_the_results": {"why_null": "Values of refractive_index and each_cells_refractive_index that aren't known to be sound are left out. Values of youngs_modulus_gpa and reuss_lower_bound_on_youngs_modulus_gpa that aren't known to be sound are left out.", "remarks": ["5 of the 6 melts showed Bragg peaks at first, and ended amorphous only when cooled again, faster.", "1 of the 6 melts ended with crystallites or stacked layers, and is left out.", "Cell 1 gave no response to a field. As VASP had left it, its gap in r²SCAN is under 0.25 eV on the spectrum's finer mesh, which is too narrow for a finite field, and its response is left out.", "Cell 2 gave no response to a field. As VASP had left it, its gap in r²SCAN is under 0.25 eV on the spectrum's finer mesh, which is too narrow for a finite field, and its response is left out.", "Cell 3 gave no response to a field. The electrons didn't reach self-consistency.", "HSE06's highest filled and lowest empty levels at Γ may be a defect's.", "HSE06's shift is how much further apart it puts the six levels on each side of the gap, on average, than r²SCAN does.", "Tauc's line is fitted to the cells' mean r²SCAN spectrum of independent electrons, raised by HSE06's shift, where α is 100,000 to 400,000 cm⁻¹.", "The cells that have a spectrum have a mean density of 5.865 g/cm³."]}, "run_times": ["melt and quench on a learned NEP in LAMMPS, and an anneal on PET-MAD-S 1.6, 6 runs (100 atoms): 1,393 to 1,902 s each on 4 vCPUs (AMD EPYC).", "r²SCAN+rVV10 relaxation in our DFT code, 5 runs (100 atoms): 92 to 424 s each on 8 vCPUs (AMD EPYC).", "r²SCAN optical spectrum and HSE06 levels in our DFT code, 5 runs (100 atoms): 138 to 395 s each on 16 vCPUs (AMD EPYC, Intel Xeon)."]}